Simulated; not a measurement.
{"formula": "Rb4Ge(P2S6)2", "space_group": "C2/c", "property": "relaxed structure and ground state", "method": {"name": "vdW-DF3-opt2", "program": "VASP 6.6.1", "in_general": "The crystal is relaxed with density functional theory in VASP, a plane-wave PAW code, using vdW-DF3-opt2, a nonlocal van der Waals functional, with spin. DFT starts from a learned potential's guess (PET-MAD or PET-OMat) where that lies near the starting structure, and from the starting structure too where the guess goes far. A few collinear magnetic orders are tried wherever a moment survives, and the relaxation keeps the starting symmetry unless such an order lowers it. All this is at 0 K, for perfectly ordered crystals, without zero-point energy, spin–orbit coupling or a Hubbard U. VASP gives the energies, forces and stresses, and our own optimiser moves the atoms and the cell, with the stress corrected for the finite cutoff."}, "values": {"volume_Å3_per_atom": 26.29, "density_g_per_cm3": 2.78, "formation_energy_eV_per_atom": -0.709, "band_gap_eV": 1.87, "least_direct_gap_eV": 1.89, "magnetic_order": "none"}, "structure": {"cell": {"a": 12.034, "b": 7.931, "c": 23.481, "beta": 99.72}, "sites": [["Rb", "8f", 0.09, 0.0796, 0.1879], ["Rb", "8f", 0.1869, 0.4771, 0.5477], ["Ge", "4e", 0, 0.5308, 0.25], ["P", "8f", 0.0916, 0.2922, 0.8734], ["P", "8f", 0.1498, 0.436, 0.3847], ["S", "8f", 0.0443, 0.2968, 0.4214], ["S", "8f", 0.0723, 0.3384, 0.6796], ["S", "8f", 0.0722, 0.2113, 0.9506], ["S", "8f", 0.1457, 0.3696, 0.2933], ["S", "8f", 0.1847, 0.1588, 0.8261], ["S", "8f", 0.1894, 0.0615, 0.5775]], "relaxed_in": "vdW-DF3-opt2", "starting_structure": "a measured one from the Crystallography Open Database", "before_relaxation": {"space_group": "C2/c", "cell": {"a": 12.322, "b": 8.046, "c": 23.574, "beta": 100.62}, "sites": [["Rb", "8f", 0.0935, 0.0725, 0.1861], ["Rb", "8f", 0.1882, 0.4802, 0.5482], ["Ge", "4e", 0, 0.5259, 0.25], ["P", "8f", 0.0905, 0.2996, 0.8719], ["P", "8f", 0.146, 0.4361, 0.3837], ["S", "8f", 0.0431, 0.303, 0.4194], ["S", "8f", 0.0674, 0.343, 0.6817], ["S", "8f", 0.0683, 0.2154, 0.9465], ["S", "8f", 0.1393, 0.3682, 0.2941], ["S", "8f", 0.1826, 0.1726, 0.8266], ["S", "8f", 0.1983, 0.0642, 0.5784]]}}, "measured": ["Measured at an unlisted temperature: a = 12.322 Å, b = 8.046 Å, c = 23.574 Å and β = 100.62° (Morris et al., Journal of the American Chemical Society, 2012; COD 4119039). The relaxed volume is 3.8% smaller. In the measured cell, the relaxed fractional coordinates put every atom within 0.12 Å of its measured place."], "notes_on_the_results": {"notes": ["Relaxed Rb₄Ge(P₂S₆)₂: space group C2/c, 42 atoms in the primitive cell, 26.29 Å³ per atom, 2.78 g/cm³", "Neighbours: Rb1 has 9 S at 3.23 to 3.77 Å [1 more S at 4.19 Å]. Rb2 has 10 S at 3.37 to 3.86 Å. Ge has 4 S (2 at 2.25 and 2 at 2.27 Å) [GeS₄ tetrahedron, angles 103 to 125°]. P1 and P2 have 3 S at 1.97 to 2.20 Å and 1 P at 2.27 Å. S1 and S5 have 1 P at 1.99 to 2.01 Å and 4 Rb at 3.28 to 3.86 Å. S2 has 1 P at 2.18 Å, 1 Ge at 2.25 Å (P–S–Ge 94°) and 2 Rb at 3.33 and 3.76 Å. S3 and S6 have 1 P at 1.97 to 1.99 Å and 3 Rb at 3.23 to 3.77 Å. S4 has 1 P at 2.20 Å, 1 Ge at 2.27 Å (P–S–Ge 101°) and 3 Rb (1 at 3.36, 1 at 3.55 and 1 at 3.74 Å). The shortest Rb–P distance is 3.79 Å and Rb–Rb 3.92 Å.", "Formation energy: −0.709 eV per atom, from bcc Rb (space group Im-3m), Ge (space group Fd-3m), black P (space group Cmce; measured enthalpies usually start from red P or else from white P, which lies higher) and orthorhombic S₈ (space group Fddd).", "Magnetism: no moments survive from a start with parallel spins.", "Band gap (vdW-DF3-opt2): 1.87 eV, indirect, from a point near k = (0.46, 0, −0.46) to a point near k = (0, 0.18, 0). At their nearest, the two edges' k-points lie 0.30 Å⁻¹ apart. The least direct gap is 1.89 eV, at Γ. Here k is in the reciprocal axes of the conventional cell."]}, "run_times": {"this_calculation": ["The learned potential PET-MAD, first guess at the structure, which DFT may not use (42 atoms): 11 s on 4 vCPUs (Intel Xeon).", "VASP, vdW-DF3-opt2 single point, 2 runs (42 atoms): 3.8 min (9 k-points, spin-polarised, light settings) and 6.9 min (24 k-points) on 32 vCPUs (AMD EPYC).", "The learned potential PET-OMat, finite-difference Hessian to precondition DFT's relaxation (42 atoms): 11 s on 4 vCPUs (Intel Xeon).", "VASP, vdW-DF3-opt2 relaxation (42 atoms, 9 k-points, 6 steps): 18 min on 32 vCPUs (AMD EPYC).", "VASP, vdW-DF3-opt2 single point with band energies (42 atoms, 12 k-points, bands at 61 k-points): 18 min on 32 vCPUs (AMD EPYC).", "Together these used 25 vCPU-hours."]}}